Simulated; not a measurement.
{"material": "amorphous SiO₂/largely crystalline HfO₂ with an oxide layer of 50% Po and 50% Ta", "family": "dipole layers between amorphous silica and largely crystalline hafnia", "design": {"dopant": "Po", "codopant": "Ta", "share": 50}, "added_cations_1e14_per_cm2": {"Po": 3.63, "Ta": 3.63}, "method": "Learned potentials made this structure. NEP89 quenched the two films, and PET-MAD relaxed them, and then, with every mass set to 25 u, melted the middle of the stack at 5000 K, held it at 3200 K for 4.5 ps, cooled it to 1400 K in 9 ps and then to 100 K, and relaxed it. r²SCAN at 500 eV (PAW, Γ point, dipole correction) then relaxed it for up to 12 steps, towards 0.12 eV/Å. Atoms tagged 0 stayed where the potentials put them, and those tagged 2 moved as one body. The undoped stacks' and crystalline oxides' values were calculated beforehand in the DFT code, with the same PAW files. A threshold shift is the vacuum step of a blank, which is the same stack with a layer of HfO₂, less this stack's.", "check_against_measurements": "This method missed its check: for six elements, differences between mean shifts were 0.32 V off, where 0.25 was allowed and predicting no change gives 0.44. That supports a large change's direction, and not its size. The other quantities are unchecked. No measured shift was compared for Po.", "limits": "There is no silicon channel, gate metal or fixed charge, and the layer was put at the interface by hand. The potentials have no explicit long-range electrostatics. PET-MAD's energies favour large dipoles more than r²SCAN's do, so it probably exaggerates differences between layers. The slab's free faces can set its gap. The melt's height is fixed by an assumed volume for each oxide, which the added thickness mostly repeats.", "note": "This is one small glass. Its step scatters from glass to glass by 0.6 to 1.2 V, depending on the layer, so only the mean of many is a prediction. A state's shares are as the DFT code divides it among the atoms, and another division would give other shares.", "zero_of_the_shifts": "The blank only adds HfO₂ to HfO₂, which should shift nothing, yet its vacuum step lies 0.26 ± 0.05 V from that of the stack with no layer, for an unknown cause. So the zero of these shifts is unsure by about that much, and those from the blank were mostly more negative than the measured ones.", "threshold_shift_of_all_cells_V": {"mean": -0.796, "standard_error": 0.076, "cells": 125, "mean_from_the_stack_with_no_layer": -0.512}, "r2SCAN": {"vacuum_step_hafnia_less_silica_eV": 1.439, "slab_gap_eV": 0.531, "highest_filled_state_shares": {"Si": 0.0, "O": 0.95, "Hf": 0.05, "Po": 0.0, "Ta": 0.0}, "lowest_empty_state_shares": {"Si": 0.02, "O": 0.45, "Hf": 0.0, "Po": 0.51, "Ta": 0.02}, "threshold_shift_V": -2.599, "largest_force_left_eV_per_angstrom": 0.328, "dopants": {"Po": {"effective_coordination_number": 3.23, "oxygen_bond_angstrom": 2.035, "share_of_its_oxygens_on_Si": 0.42, "share_of_its_oxygens_on_Hf": 0.42}, "Ta": {"effective_coordination_number": 5.07, "oxygen_bond_angstrom": 1.936, "share_of_its_oxygens_on_Si": 0.25, "share_of_its_oxygens_on_Hf": 0.65}}, "Si_O_Si_bridges": 40, "oxygens_on_one_Si": 16, "O_O_bonds": 0}, "structure_from_the_learned_potentials": {"cell_angstrom": [10.5, 10.5, 30.0], "elements": "Si Si O O Si O Si O Si Si O O O O O O Si O O Si O O Si O O O O O Si O O O O Si O O Si Si O O Si O Si Si O O Si Si O O O O O O Si O O O O O O O Si O O Si O Si Si O O Si O O O O O O Hf O Hf O O O Hf O O O O O O O Hf O O Hf O O O Hf O Hf Hf Hf Hf O Hf O Hf Hf O Hf O O O O O Hf O O Hf Hf O O Hf Hf O O O O O O O O O Hf Hf O O O Hf O Hf Hf O O O O O O O O O Po O Ta O O O O Po Ta O Ta O Ta O O Po Po", "tags": "01010000111000011101111001001111111001100001110001010110001110011110111022211112211121111122122211112122122121122121211221212111121112221121111211111111111111111111111111", "positions_angstrom": [[4.026, 0.804, 6.081], [8.885, 6.832, 15.073], [7.85, 9.579, 5.235], [6.383, 7.667, 9.658], [6.425, 9.243, 5.993], [7.815, 1.216, 8.449], [9.622, 6.257, 5.91], [5.628, 2.714, 8.728], [7.237, 8.505, 10.758], [5.363, 0.138, 11.547], [1.919, 9.928, 12.291], [0.784, 2.546, 5.39], [5.471, 4.987, 5.441], [0.204, 5.222, 5.21], [9.85, 6.064, 7.529], [5.847, 5.229, 10.126], [6.888, 2.045, 9.482], [1.748, 10.215, 9.656], [6.724, 6.075, 7.502], [6.69, 6.186, 9.114], [10.274, 4.251, 9.533], [3.683, 4.007, 10.17], [8.796, 4.48, 10.19], [9.876, 7.841, 5.563], [8.093, 5.905, 5.401], [4.073, 10.11, 10.698], [2.8, 4.302, 5.329], [1.184, 4.244, 7.403], [9.281, 6.573, 12.089], [6.289, 1.152, 10.658], [1.484, 6.21, 9.204], [2.737, 2.183, 8.864], [5.976, 1.521, 15.315], [4.051, 3.262, 8.765], [8.215, 5.756, 9.45], [3.598, 0.368, 7.614], [8.024, 10.09, 8.358], [1.478, 6.687, 10.771], [8.186, 0.748, 14.005], [4.524, 2.376, 5.925], [1.084, 0.961, 5.693], [5.212, 10.276, 5.609], [9.383, 9.387, 5.805], [2.083, 9.164, 13.738], [8.999, 4.958, 11.729], [8.736, 3.423, 16.878], [1.238, 4.073, 5.791], [2.177, 0.593, 8.403], [4.113, 4.438, 7.582], [4.898, 0.916, 12.832], [6.049, 7.687, 5.594], [1.719, 5.337, 11.691], [2.629, 0.649, 5.212], [8.185, 9.486, 9.852], [9.794, 4.163, 15.959], [6.734, 9.429, 7.595], [9.28, 9.691, 7.41], [1.032, 0.646, 7.281], [0.113, 2.421, 12.328], [7.898, 3.147, 10.157], [2.541, 7.899, 10.708], [10.432, 10.447, 5.112], [4.257, 4.004, 6.024], [3.42, 9.484, 14.534], [6.309, 9.35, 11.754], [2.591, 9.507, 10.885], [2.07, 7.557, 13.321], [0.467, 5.274, 8.423], [7.062, 0.334, 15.185], [8.015, 7.477, 11.715], [3.418, 3.458, 12.571], [6.55, 6.152, 5.908], [5.518, 9.871, 24.076], [7.984, 8.452, 22.734], [2.969, 9.995, 24.19], [2.024, 6.972, 16.263], [4.408, 7.159, 15.222], [0.163, 1.234, 22.157], [10.41, 1.52, 19.978], [10.492, 10.023, 24.233], [9.82, 1.448, 23.88], [9.411, 10.154, 20.284], [0.207, 8.269, 22.094], [9.637, 5.79, 16.084], [9.587, 4.786, 23.747], [7.32, 8.177, 17.54], [9.134, 3.16, 20.202], [5.213, 8.572, 21.894], [6.684, 1.165, 19.014], [7.968, 6.605, 20.868], [3.08, 6.652, 24.117], [8.008, 4.6, 22.563], [3.633, 8.358, 20.231], [0.584, 3.111, 24.026], [8.453, 6.478, 24.208], [6.74, 10.056, 22.507], [4.925, 7.053, 19.663], [5.873, 3.357, 17.832], [5.429, 5.218, 22.139], [1.497, 6.447, 18.246], [5.548, 1.396, 22.271], [0.302, 8.756, 19.822], [4.223, 8.335, 23.628], [1.913, 3.107, 22.501], [6.816, 7.028, 19.207], [2.736, 8.362, 22.214], [1.625, 10.058, 22.583], [7.275, 6.63, 15.056], [4.275, 1.148, 23.88], [7.83, 2.997, 18.537], [1.93, 6.977, 20.356], [9.645, 8.127, 23.785], [0.393, 6.538, 24.089], [3.916, 2.517, 19.756], [2.814, 4.9, 22.273], [7.807, 5.044, 18.953], [5.801, 1.839, 24.888], [2.276, 3.456, 18.974], [4.8, 8.926, 17.118], [8.671, 3.058, 24.589], [6.949, 6.427, 22.69], [9.428, 5.247, 20.185], [8.059, 0.968, 23.159], [0.103, 5.114, 21.99], [4.343, 5.036, 23.782], [2.984, 8.906, 16.445], [2.382, 0.251, 16.867], [10.064, 9.416, 17.948], [0.07, 1.347, 15.601], [3.499, 3.112, 23.951], [7.995, 0.157, 16.505], [3.196, 5.248, 18.231], [10.104, 6.968, 19.129], [5.572, 6.864, 24.064], [2.753, 1.244, 22.359], [1.707, 6.562, 22.519], [8.041, 10.055, 18.644], [4.287, 10.148, 19.785], [6.031, 4.391, 24.568], [1.593, 10.096, 20.535], [4.624, 2.397, 14.132], [9.601, 6.552, 13.63], [9.96, 9.977, 16.061], [6.86, 2.905, 23.649], [0.862, 3.828, 16.135], [4.592, 4.268, 15.255], [1.111, 1.974, 18.302], [5.988, 3.569, 12.768], [5.73, 6.13, 17.3], [6.439, 9.355, 14.944], [7.076, 8.957, 19.961], [1.337, 2.895, 20.643], [2.798, 1.978, 14.716], [8.672, 2.549, 13.057], [3.255, 2.982, 17.173], [4.696, 4.555, 17.114], [10.487, 7.159, 11.172], [2.171, 8.411, 18.435], [0.642, 4.755, 18.957], [0.949, 9.383, 14.84], [2.921, 6.066, 14.425], [6.086, 7.82, 16.057], [9.116, 8.354, 15.407], [4.905, 4.62, 11.7], [9.062, 1.367, 18.5], [1.707, 1.945, 16.259], [9.258, 3.847, 14.414], [4.406, 6.053, 12.661], [4.663, 1.128, 18.516], [1.77, 3.29, 11.329]]}, "structure_after_r2SCAN": {"cell_angstrom": [10.5, 10.5, 30.0], "elements": "Si Si O O Si O Si O Si Si O O O O O O Si O O Si O O Si O O O O O Si O O O O Si O O Si Si O O Si O Si Si O O Si Si O O O O O O Si O O O O O O O Si O O Si O Si Si O O Si O O O O O O Hf O Hf O O O Hf O O O O O O O Hf O O Hf O O O Hf O Hf Hf Hf Hf O Hf O Hf Hf O Hf O O O O O Hf O O Hf Hf O O Hf Hf O O O O O O O O O Hf Hf O O O Hf O Hf Hf O O O O O O O O O Po O Ta O O O O Po Ta O Ta O Ta O O Po Po", "tags": "01010000111000011101111001001111111001100001110001010110001110011110111022211112211121111122122211112122122121122121211221212111121112221121111211111111111111111111111111", "positions_angstrom": [[4.026, 0.804, 6.081], [9.301, 7.16, 15.099], [7.85, 9.579, 5.235], [6.392, 7.714, 9.68], [6.425, 9.243, 5.993], [7.815, 1.216, 8.449], [9.622, 6.257, 5.91], [5.628, 2.714, 8.728], [7.245, 8.551, 10.791], [5.431, 0.238, 11.619], [2.112, 10.028, 12.434], [0.784, 2.546, 5.39], [5.471, 4.987, 5.441], [0.204, 5.222, 5.21], [9.85, 6.064, 7.529], [5.824, 5.266, 10.046], [6.916, 2.086, 9.488], [1.809, 10.272, 9.718], [6.724, 6.075, 7.502], [6.705, 6.236, 9.116], [10.292, 4.308, 9.568], [3.71, 3.991, 10.197], [8.812, 4.541, 10.236], [9.876, 7.841, 5.563], [8.093, 5.905, 5.401], [4.137, 10.196, 10.766], [2.8, 4.302, 5.329], [1.184, 4.244, 7.403], [9.349, 6.667, 12.088], [6.349, 1.187, 10.66], [1.516, 6.249, 9.142], [2.742, 2.201, 8.832], [6.511, 1.822, 15.184], [4.062, 3.27, 8.779], [8.223, 5.805, 9.474], [3.598, 0.368, 7.614], [8.024, 10.09, 8.358], [1.501, 6.756, 10.704], [8.849, 0.894, 14.333], [4.524, 2.376, 5.925], [1.084, 0.961, 5.693], [5.212, 10.276, 5.609], [9.383, 9.387, 5.805], [2.412, 9.361, 13.937], [9.048, 5.04, 11.77], [9.308, 3.891, 17.093], [1.238, 4.073, 5.791], [2.177, 0.593, 8.403], [4.113, 4.438, 7.582], [5.026, 1.107, 12.866], [6.049, 7.687, 5.594], [1.801, 5.436, 11.636], [2.629, 0.649, 5.212], [8.201, 9.497, 9.85], [10.351, 4.563, 16.118], [6.734, 9.429, 7.595], [9.28, 9.691, 7.41], [1.032, 0.646, 7.281], [0.251, 2.528, 12.467], [7.93, 3.202, 10.131], [2.544, 7.982, 10.753], [10.432, 10.447, 5.112], [4.257, 4.004, 6.024], [3.809, 9.626, 14.659], [6.355, 9.42, 11.8], [2.659, 9.59, 10.982], [2.281, 7.746, 13.617], [0.467, 5.274, 8.423], [7.512, 0.556, 15.356], [8.045, 7.526, 11.728], [3.486, 3.638, 12.687], [6.55, 6.152, 5.908], [6.095, 10.334, 24.366], [8.561, 8.915, 23.023], [3.545, 10.458, 24.479], [2.556, 7.291, 16.529], [4.931, 7.293, 15.302], [0.718, 1.701, 22.427], [10.972, 1.988, 20.266], [11.068, 10.485, 24.522], [10.397, 1.911, 24.169], [9.988, 10.61, 20.467], [0.803, 8.714, 22.376], [10.196, 6.186, 16.056], [10.164, 5.248, 24.036], [7.805, 8.471, 17.651], [9.695, 3.603, 20.463], [5.79, 9.03, 22.147], [7.244, 1.61, 19.306], [8.496, 7.02, 21.113], [3.656, 7.115, 24.407], [8.585, 5.063, 22.852], [4.348, 8.788, 20.6], [1.16, 3.574, 24.316], [9.03, 6.941, 24.497], [7.316, 10.519, 22.796], [5.52, 7.46, 19.869], [6.486, 3.688, 17.905], [6.002, 5.696, 22.415], [2.168, 6.83, 18.655], [6.124, 1.859, 22.56], [0.905, 9.242, 19.992], [4.8, 8.797, 23.917], [2.49, 3.57, 22.79], [7.398, 7.392, 19.401], [3.313, 8.824, 22.503], [2.201, 10.521, 22.873], [7.718, 6.896, 15.2], [4.852, 1.611, 24.17], [8.417, 3.433, 18.773], [2.688, 7.409, 20.588], [10.222, 8.59, 24.074], [0.97, 7.001, 24.378], [4.566, 2.914, 19.943], [3.39, 5.362, 22.562], [8.404, 5.47, 19.166], [6.377, 2.301, 25.178], [2.89, 3.843, 19.248], [5.232, 9.194, 17.238], [9.247, 3.521, 24.878], [7.526, 6.889, 22.979], [9.973, 5.689, 20.516], [8.636, 1.431, 23.448], [0.69, 5.571, 22.254], [4.919, 5.498, 24.071], [3.395, 9.325, 16.682], [3.068, 0.704, 17.129], [10.475, 9.786, 18.067], [0.556, 1.681, 15.94], [4.076, 3.575, 24.24], [8.326, 0.521, 16.76], [3.81, 5.588, 18.435], [10.748, 7.379, 19.535], [6.148, 7.327, 24.353], [3.33, 1.706, 22.648], [2.283, 7.025, 22.808], [8.594, 10.518, 18.888], [4.85, 10.538, 19.924], [6.608, 4.854, 24.858], [2.147, 10.556, 20.813], [4.971, 2.648, 14.197], [9.813, 6.78, 13.58], [10.29, 10.327, 16.188], [7.437, 3.368, 23.938], [1.424, 4.223, 16.268], [5.081, 4.465, 15.37], [1.686, 2.398, 18.553], [6.101, 3.787, 12.725], [6.239, 6.429, 17.48], [6.882, 9.614, 15.097], [7.659, 9.319, 20.098], [1.956, 3.311, 20.903], [3.215, 2.291, 14.938], [9.01, 2.758, 13.445], [3.809, 3.339, 17.386], [5.236, 4.828, 17.222], [10.498, 7.202, 11.064], [2.518, 8.893, 18.59], [1.243, 5.154, 19.224], [1.41, 9.788, 15.116], [3.272, 6.374, 14.778], [6.536, 8.058, 16.268], [9.568, 8.695, 15.362], [4.938, 4.785, 11.711], [9.647, 1.828, 18.719], [2.192, 2.314, 16.55], [9.847, 4.102, 14.579], [4.534, 6.241, 12.626], [5.266, 1.528, 18.72], [1.903, 3.41, 11.45]]}, "run_times": ["melt and quench of 2 cells with the learned potential PET-MAD, 64 runs (170 atoms): 2,126 to 9,686 s each on 4 vCPUs (AMD EPYC, Intel Xeon).", "r²SCAN relaxation, 126 runs (170 atoms): 477 to 2,727 s each on 16 vCPUs (AMD EPYC, Intel Xeon).", "HSE06 single point, 4 runs (170 atoms): 732 to 1,342 s each on 16 vCPUs (AMD EPYC, Intel Xeon)."]}